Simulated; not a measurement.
{"formula": "Ba2CuRuO6", "space_group": "I4/mmm", "property": "band gap", "method": {"name": "HSE06, without phonons or spin–orbit coupling", "program": "dft", "known_error": "In our tests HSE06 left no gap in two magnets that are measured to have one of about 1 eV or more."}, "notes": ["The calculation keeps the crystal's symmetry, so it could miss a gap that needs orbitals or charges to order, or atoms to pair.", "Spin–orbit coupling, which is left out, can open a gap in a partly filled 4d or 5d shell.", "The remaining notes are on the crystal's structure and ground state.", "r²SCAN binds monovalent Cu in oxides too weakly against divalent Cu and the metal, by about 0.1 eV for each Cu atom in our test against measurement. So it makes Cu₂O unstable against CuO and Cu, though the real one is stable.", "Without a U, r²SCAN can turn an insulating oxide or halide with moments into a metal.", "r²SCAN can give a metal moments that are too large, or that the real one lacks, and can choose the wrong order."], "caution": "The crystal's structure or ground state is in some doubt; see the notes after the results.", "values": {"band_gap_eV": 0.0}, "structure": {"cell": {"a": 5.525, "c": 8.6}, "sites": [["Ba", "4d", 0, 0.5, 0.25], ["Cu", "2a", 0, 0, 0], ["Ru", "2b", 0, 0, 0.5], ["O", "4e", 0, 0, 0.2782], ["O", "8h", 0.2521, 0.2521, 0]], "relaxed_in": "r²SCAN", "starting_structure": "a calculated one from the Alexandria database"}, "ground_state": {"method": "r²SCAN", "program": "dft", "energy_above_hull_meV_per_atom": 51, "band_gap_eV": 0.0, "magnetic_order": "antiferromagnetic", "kind_of_order_is_decided_in_this_method": false}, "notes_on_the_results": {"notes": ["The remaining notes are on the crystal's structure and ground state.", "The crystal's relaxation began in space group I4mm with 10 atoms in the primitive cell, and ended within 0.03 Å of the higher symmetry of space group I4/mmm.", "The magnetic order is undecided, since the lowest states are too close to rank with confidence.", "The ground state leaves out spin–orbit coupling, which is strong on Ru, and can change or remove the moments, and with them the order and any gap."]}, "run_times": {"this_property": ["HSE06 single point with band energies, 2 runs (20 atoms, 64 k-points, bands at 9 k-points, spin-polarised): 11 to 14 min each on 16 vCPUs (AMD EPYC).", "PBEsol+U single point, 6 runs (20 atoms, 8 k-points, spin-polarised): 6 to 13 s each on 4 vCPUs (AMD EPYC), summing to 64 s.", "PBEsol+U search for the lowest filling of the orbitals (20 atoms, 8 k-points, spin-polarised, light settings): 84 s on 4 vCPUs (AMD EPYC).", "Together these used 6.8 vCPU-hours."]}}